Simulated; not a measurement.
{"formula": "RbSrSbCl6", "space_group": "P312", "property": "band gap", "method": {"name": "HSE06, without phonons or spin–orbit coupling, but for the values that name the coupling", "program": "dft"}, "notes": ["HSE06's band edges were sought on its k-mesh, at points where the ground state's bands lie at or near their edges, and where its own levels pointed to a narrower gap. So a place that symmetry doesn't fix is usually taken from those bands, and is only rough.", "The change that spin–orbit coupling makes to the gap is from HSE06 made self-consistent with it.", "Coordinates of k are in the reciprocal axes of the conventional cell."], "structure": {"cell": {"a": 7.294, "c": 6.647}, "sites": [["Rb", "1a", 0, 0, 0], ["Sr", "1d", "1/3", "2/3", 0.5], ["Sb", "1f", "2/3", "1/3", 0.5], ["Cl", "6l", 0.382, 0.0225, 0.7311]], "relaxed_in": "r²SCAN+rVV10", "starting_structure": "a calculated one from the Alexandria database"}, "values": {"band_gap_eV": 4.37, "gap_type": "indirect, but nearly direct", "valence_top_at": "A", "conduction_bottom_at": "near k = (0.33, 0.33, 0.24)", "least_direct_gap_eV": 4.39, "least_direct_gap_at": "near k = (0.33, 0.33, 0.22)", "band_gap_with_spin_orbit_eV": 4.06, "least_direct_gap_with_spin_orbit_eV": 4.08}, "ground_state": {"method": "r²SCAN+rVV10", "program": "dft", "energy_above_hull_meV_per_atom": 70, "band_gap_eV": 3.79, "band_gap_with_spin_orbit_eV": 3.49, "magnetic_order": "none"}, "notes_on_the_results": {"on_the_method": {"known_error": "In our tests on ten ionic halides to which it gave 4 to 6 eV, HSE06 was 1.1 to 2.6 eV narrower than the measured band gap."}}, "run_times": {"this_property": ["HSE06 single point with band energies, 2 runs (9 atoms): 19 s (12 k-points, bands at 3 k-points) and 26 s (3×3×3 k-mesh, bands at 6 k-points) on 16 vCPUs (Intel Xeon).", "HSE06+SOC single point with band energies (9 atoms, 12 k-points, bands at 3 k-points): 3.6 min on 16 vCPUs (Intel Xeon).", "Together these used 70 vCPU-minutes."]}}